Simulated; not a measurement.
{"formula": "NaMo3O4(PO4)3", "space_group": "P-1", "property": "orbital make-up of the electronic states", "method": {"name": "r²SCAN+U (U = 2.7 eV on Mo), with Löwdin's projections of the states", "program": "our DFT code", "known_error": "In our tests on eleven compounds of Cr to Ni, VASP's U, which acts on other orbitals than our DFT code's, gave the d states 1 to 9 points more of the valence edge, in one made the lowest empty state another band's, and moved the d states' centre up by up to 0.4 eV and the anion's p down by up to 0.6 in the five where those were compared, while another choice of orbitals often changes a share by 10 to 60% of itself."}, "notes": ["Our DFT code projects the states on free atoms' orbitals, made orthogonal by Löwdin's method, and our own script averages over energy, so counts and shares are approximate.", "A shell's centre is the mean energy of the middle 80% of its filled states, over all its element's atoms, and its marks are the means around their 10% and 90% points. Its count includes its share of the bonds, so a formally empty shell has one too.", "What a shell has below the lowest energy that is counted, as in the 2s bands of N, O and F, is left out, so its count can be short.", "Energies are from the valence-band top, and states are counted down to −12 eV. A shell may have gaps between its marks, so its centre is a mean and needn't be a level. Weight in a distant band can pull a mark far out, and the centre too.", "The U lowers the filled states of the shell that it acts on and raises the empty ones, so these figures depend on its size.", "The shares of the highest filled and the lowest empty state are means over any states that are degenerate with them. Those within 0.3 eV can differ, since a flatter band nearby can outweigh that state.", "The rest of the states lies in shells that aren't named, such as most elements' outer s, or in no orbital, as between the atoms. Most metals' empty p shells aren't projected on, so their neighbours' counts and shares take in part of that weight.", "The remaining notes are on the crystal's structure and ground state.", "The gap in r²SCAN+U may be too narrow, but a U on Mo or W can also open a gap in a crystal that is really a metal.", "r²SCAN+U can choose the wrong magnetic order, or give one to a crystal that really has none.", "A U can give moments to a compound with one d electron that really has none, as it does the metal SrVO₃, and VO₂, whose ions really pair."], "caution": "The crystal's structure or ground state is in some doubt; see the notes after the results.", "values": {"filled_shells": {"Mo 4d": {"electrons_per_atom": 3.5, "centre_eV": -5.04, "lower_mark_eV": -7.7, "upper_mark_eV": -1.6}, "P 3p": {"electrons_per_atom": 1.0, "centre_eV": -6.42, "lower_mark_eV": -7.7, "upper_mark_eV": -3.5}, "O 2p": {"electrons_per_atom": 4.9, "centre_eV": -4.03, "lower_mark_eV": -7.5, "upper_mark_eV": -1.9}}, "shares_within_0.3_eV_of_the_valence_band_top_percent": {"O 2p": 48, "Mo 4d": 47, "P 3p": 1, "the rest": 3}, "shares_within_0.3_eV_of_the_conduction_band_bottom_percent": {"Mo 4d": 65, "O 2p": 29, "P 3p": 1, "the rest": 5}, "shares_of_the_highest_filled_state_percent": {"O 2p": 51, "Mo 4d": 45, "P 3p": 1, "the rest": 3}, "shares_of_the_lowest_empty_state_percent": {"Mo 4d": 65, "O 2p": 28, "P 3p": 1, "the rest": 6}}, "structure": {"cell": {"a": 6.421, "b": 7.596, "c": 12.842, "alpha": 79.6, "beta": 78.93, "gamma": 82.52}, "sites": [["Na", "2i", 0.0909, 0.3117, 0.3252], ["Mo", "2i", 0.0863, 0.2536, 0.8375], ["Mo", "2i", 0.2966, 0.7871, 0.4613], ["Mo", "2i", 0.4372, 0.7956, 0.8542], ["P", "2i", 0.0769, 0.1613, 0.1021], ["P", "2i", 0.1892, 0.1484, 0.5795], ["P", "2i", 0.4399, 0.5141, 0.6839], ["O", "2i", 0.0197, 0.248, 0.5138], ["O", "2i", 0.0811, 0.9603, 0.101], ["O", "2i", 0.1029, 0.5773, 0.1806], ["O", "2i", 0.1226, 0.2656, 0.9885], ["O", "2i", 0.1372, 0.7648, 0.835], ["O", "2i", 0.1209, 0.1739, 0.6964], ["O", "2i", 0.2116, 0.9455, 0.5797], ["O", "2i", 0.2497, 0.1933, 0.1641], ["O", "2i", 0.2789, 0.5912, 0.6105], ["O", "2i", 0.2935, 0.9669, 0.3645], ["O", "2i", 0.3418, 0.3891, 0.7837], ["O", "2i", 0.3584, 0.5821, 0.3756], ["O", "2i", 0.3602, 0.0206, 0.8576], ["O", "2i", 0.3957, 0.231, 0.5264], ["O", "2i", 0.4037, 0.6901, 0.9809], ["O", "2i", 0.4791, 0.332, 0.2726]], "relaxed_in": "r²SCAN+U (U = 2.7 eV on Mo)", "starting_structure": "a measured one from the Crystallography Open Database"}, "ground_state": {"method": "r²SCAN+U", "program": "our DFT code", "energy_above_hull_meV_per_atom": 3, "magnetic_order": "ferrimagnetic"}, "notes_on_the_results": {"notes": ["The remaining notes are on the crystal's structure and ground state.", "Its opposed Mo moments are equal, as in an antiferromagnet, and it counts as ferrimagnetic only because no symmetry relates their sites.", "The electrons with a U may settle in several states, and this is the lowest that a search found in this cell."]}, "run_times": {"this_property": ["Our DFT code, r²SCAN+U single point with density of states (46 atoms, 48 k-points, 360-point k-mesh for the density of states, spin-polarised): 7.8 min on 16 vCPUs (AMD EPYC)."]}}